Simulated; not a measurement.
{"formula": "C10H18CoN2O8", "space_group": "P2_1/c", "property": "band gap and magnetic moments under pressure", "method": {"name": "r²SCAN+rVV10, from cells of slightly less and more volume with the shape and atoms relaxed, at 0 K", "program": "dft", "known_error": "In our tests of r²SCAN on nine mostly stiff crystals without moments, the gap's dE/d ln V was on average 1.0 eV from the measured one and its dE/dP 7 meV per GPa, though a soft crystal's error per GPa can be many times that, and those tests say nothing of a magnet's slopes."}, "notes": ["Its molecules, chains or layers are only weakly bound to one another, so the modulus, and any slope per GPa, is rough.", "The remaining notes are on the crystal's structure and ground state.", "Without a U, the gap in r²SCAN+rVV10 of a compound with moments on an open d shell can be several times too narrow.", "r²SCAN+rVV10 can choose the wrong magnetic order, or give one to a crystal that really has none."], "caution": "Some of these results are doubtful; see the notes after them.", "structure": {"cell": {"a": 8.293, "b": 11.827, "c": 7.879, "beta": 115.02}, "sites": [["N", "4e", 0.4243, 0.2163, 0.0242], ["H", "4e", 0.1181, 0.707, 0.5518], ["H", "4e", 0.1244, 0.6602, 0.7438], ["H", "4e", 0.1573, 0.2407, -0.065], ["H", "4e", 0.3249, 0.1244, 0.4153], ["H", "4e", 0.3128, 0.6835, 0.29], ["H", "4e", 0.3751, 0.6272, 0.5168], ["H", "4e", 0.4547, 0.5627, 0.3634], ["H", "4e", 0.47, 0.6613, 0.0904], ["H", "4e", 0.5285, 0.123, 0.6256], ["Co", "2a", 0, 0, 0], ["C", "4e", 0.007, 0.0354, 0.3823], ["C", "4e", 0.0352, 0.578, 0.9662], ["C", "4e", 0.2632, 0.177, -0.0103], ["C", "4e", 0.4205, 0.6428, 0.4075], ["C", "4e", 0.4526, 0.1657, 0.4923], ["O", "4e", 0.0168, 0.0808, 0.2437], ["O", "4e", 0.079, 0.6722, 0.9261], ["O", "4e", 0.1468, 0.6396, 0.6335], ["O", "4e", 0.233, 0.0767, 0.0146]], "relaxed_in": "r²SCAN+rVV10", "starting_structure": "a measured one from the Crystallography Open Database"}, "values": {"gap_slope_with_pressure_meV_per_GPa": -23.4, "gap_slope_with_log_volume_eV": 0.45, "least_direct_gap_slope_with_log_volume_eV": 0.12, "log_moment_slope_with_log_volume": -0.02, "hydrostatic_bulk_modulus_GPa": 19.3}, "ground_state": {"method": "r²SCAN+rVV10", "program": "dft", "energy_above_hull_meV_per_atom": 185, "band_gap_eV": 1.69, "magnetic_order": "ferromagnetic", "kind_of_order_is_decided_in_this_method": false}, "notes_on_the_results": {"notes": ["With 2% less and more volume (steps of 0.02 in ln V), and the shape and atoms relaxed, in the same magnetic order, the pressure changes by +0.41 and −0.36 GPa, which is a bulk modulus of 19.3 GPa. Each 1% of volume changes a by 0.26%, b by 0.40% and c by 0.15%, and the angles too.", "The r²SCAN+rVV10 gap changes by −10 meV when squeezed and by +8 meV when stretched, so dE/d ln V is 0.45 eV and dE/dP is −23.4 meV per GPa.", "The least direct gap changes by −4 meV when squeezed and by +1 meV when stretched, so its dE/d ln V is 0.12 eV and its dE/dP is −6.0 meV per GPa. The two sides differ, so that slope is rough.", "The integral of the spin density's size, which is 0.08 μB per atom, changes by +0.04% when squeezed and by −0.04% when stretched, so d ln m/d ln V is −0.02. The net moment doesn't change.", "A slope of under 1 eV in the volume is within the method's error, so even its sign is unsure.", "The remaining notes are on the crystal's structure and ground state.", "The crystal's relaxation moved far from the starting structure.", "Its volume ends 6% smaller than in the measured structure from which it began. The calculation leaves out thermal and zero-point expansion.", "The magnetic order is undecided, since the lowest states are too close to rank with confidence. The spins lie 7.1 Å or more apart and hardly couple, so they would be paramagnetic at all but the lowest temperatures."]}, "run_times": {"this_property": ["r²SCAN+rVV10 relaxation in a fixed cell, 9 runs (78 atoms, 60 k-points, spin-polarised): from 98 s (1 step) to 7.2 min (9 steps) on 16 vCPUs (Intel Xeon), summing to 36 min.", "r²SCAN+rVV10 single point with band energies, 3 runs (78 atoms, 60 k-points, spin-polarised): from 64 s to 2.9 min (both of those: bands at 18 k-points) on 16 vCPUs (Intel Xeon), summing to 5.8 min.", "Together these used 11 vCPU-hours."]}}